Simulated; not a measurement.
{"formula": "Fe5Co2", "space_group": "P-1", "property": "orbital make-up of the electronic states", "method": {"name": "r²SCAN, with Löwdin's projections of the states", "program": "our DFT code", "known_error": "In our tests on 61 crystals, our DFT code and VASP agreed within 0.05 eV on a centre and 1 point on a share nine times in ten, but another choice of orbitals often changes a share by 10 to 60% of itself, and typically moves a centre by 0.1 eV, or by 0.3 for an early metal's d and 0.7 for a metal's p."}, "notes": ["Our DFT code projects the states on free atoms' orbitals, made orthogonal by Löwdin's method, and our own script averages over energy, so counts and shares are approximate.", "A shell's centre is the mean energy of the middle 80% of its filled states, over all its element's atoms, and its marks are the means around their 10% and 90% points. Its count includes its share of the bonds, so a formally empty shell has one too.", "Energies are from the Fermi level, and states are counted down to −12 eV. A shell may have gaps between its marks, so its centre is a mean and needn't be a level. Weight in a distant band can pull a mark far out, and the centre too.", "Densities of states are of both spins, and are converged to about 5%, except beside narrow peaks and in dips. Those at the Fermi level are averaged over about 0.1 eV, so beside a steep edge they take in its tail.", "The rest of the states lies in shells that aren't named, such as most elements' outer s, or in no orbital, as between the atoms. Most metals' empty p shells aren't projected on, so their neighbours' counts and shares take in part of that weight.", "The remaining notes are on the crystal's structure and ground state.", "r²SCAN puts the magnetic metals Cr, Fe and Co too low in energy beside many of their compounds, so one that has been made can seem unstable, most of all where that element is among its competing phases.", "r²SCAN can give a metal moments that are too large, or that the real one lacks, and can choose the wrong order."], "structure": {"cell": {"a": 2.467, "b": 6.182, "c": 6.176, "alpha": 118.27, "beta": 97.43, "gamma": 97.76}, "sites": [["Fe", "1a", 0, 0, 0], ["Fe", "2i", 0.1543, 0.5718, 0.8584], ["Fe", "2i", 0.4293, 0.7169, 0.5708], ["Co", "2i", 0.286, 0.143, 0.7143]], "relaxed_in": "r²SCAN", "starting_structure": "a calculated one from the Alexandria database"}, "values": {"filled_shells": {"Fe 3d": {"electrons_per_atom": 6.8, "centre_eV": -2.54, "lower_mark_eV": -4.7, "upper_mark_eV": -0.9}, "Co 3d": {"electrons_per_atom": 7.7, "centre_eV": -2.89, "lower_mark_eV": -4.9, "upper_mark_eV": -1.3}}, "states_at_the_fermi_level_per_eV_per_atom": 0.36, "mean_states_per_eV_per_atom_in_ranges_from_the_fermi_level": {"−1.5 to 0 eV": 1.1, "−0.3 to 0 eV": 0.42, "0 to 0.3 eV": 0.36, "0 to 1.5 eV": 0.67}, "shares_at_the_fermi_level_percent": {"Fe 3d": 60, "Co 3d": 20, "the rest": 20}, "states_at_the_fermi_level_per_eV_per_atom_of_its_element": {"Fe 3d": 0.31, "Co 3d": 0.25}}, "ground_state": {"method": "r²SCAN", "program": "our DFT code", "energy_above_hull_meV_per_atom": 43, "magnetic_order": "ferromagnetic"}, "repeats": [{"of": "the analysis of the shells", "report": ["Our own script projected VASP's r²SCAN states of our DFT code's structure on free atoms' orbitals, made orthogonal by Löwdin's method, so counts and shares are approximate.", "Filled states per atom, of the shells that this analysis covers, with their centre, and in brackets their mean energies around the 10% and the 90% mark: Fe 3d, 6.8 electrons at −2.53 eV (−4.69 to −0.87); Co 3d, 7.7 electrons at −2.89 eV (−4.87 to −1.30).", "Energies are from the Fermi level, and states are counted down to −12 eV. A shell may have gaps between its marks, and a little weight in a distant band can pull either one far out."]}, {"of": "the analysis of the Fermi level", "report": ["Our own script projected VASP's r²SCAN states of our DFT code's structure on free atoms' orbitals, made orthogonal by Löwdin's method, so counts and shares are approximate.", "States at the Fermi level, per eV and per atom of each element: Fe 3d 0.309 and Co 3d 0.248. So the states there are 60% Fe 3d, 19% Co 3d and 21% in other orbitals.", "All the states, of both spins, per eV and atom: 0.367 at the Fermi level. Below it they average 0.421 over 0.3 eV and 1.103 over 1.5 eV, and above it 0.363 and 0.665.", "Within 1.5 eV of the Fermi level, and averaged over about 0.1 eV, that density is highest (1.78) at the lower end of that range. It is lowest (0.36) at +0.25 eV."]}], "notes_on_the_results": {"notes": ["Within 1.5 eV of the Fermi level the density of states, per eV and atom and averaged over about 0.1 eV, is highest (1.78) at the lower end of that range. Within 1.5 eV of the Fermi level it is lowest (0.36) at +0.25 eV.", "The remaining notes are on the crystal's structure and ground state.", "The crystal lies 43 meV per atom above another structure of this formula, one from Alexandria in space group R-3m."]}, "run_times": {"this_property": ["Our DFT code, r²SCAN single point with density of states (7 atoms, 735 k-points, 4,563-point k-mesh for the density of states, spin-polarised): 3.0 min on 16 vCPUs (Intel Xeon)."]}}